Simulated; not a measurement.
{"formula": "CaMn2Ga9", "space_group": "P6/mmm", "property": "relaxed structure and formation energy", "method": {"name": "r²SCAN", "program": "dft", "known_error": "On magnetic metals in our tests, it missed measured formation enthalpies by 0.08 eV per atom and volumes by 2% on average. Its competing phases and elements may have used any of our builds. Put on one zero, their energies agreed within 0.13 meV per atom in nine of ten, but about one magnetic run in fifty ended in another state."}, "notes": ["A learned potential took the relaxation's first steps, and DFT finished it. No distortion of lower symmetry was looked for, except any that an order of spins or orbitals brings, so the crystal may be unstable against one.", "The hull is built from a list of measured and predicted phases of these elements, in the same method. Most of those were relaxed by a learned potential and then loosely by DFT, which in a few left the potential's cell as it was.", "In our tests the cohesive energies of 22 transition metals missed by 0.4 eV per atom on average, and a compound carries its elements' errors in proportion.", "The states at the Fermi level are averaged over about 0.1 eV.", "A label such as Ga1 counts that element's sites, in the structure's order.", "Our list of phases has no other structure of this formula, so none was compared.", "r²SCAN can give a metal moments that are too large, or that the real one lacks, and can choose the wrong order."], "values": {"formation_energy_eV_per_atom": -0.165, "energy_above_hull_meV_per_atom": 109, "cohesive_energy_eV_per_atom": 3.01, "band_gap_eV": 0.0, "states_at_fermi_level_per_eV_per_atom": 0.36, "unenhanced_sommerfeld_coefficient_mJ_per_K2_per_mol_of_atoms": 0.84, "density_g_per_cm3": 6.1, "volume_Å3_per_atom": 17.64, "magnetic_order": "antiferromagnetic", "kind_of_order_is_decided_in_this_method": true, "net_moment_μB_per_formula_unit": 0.0, "dimensions_of_bonding": 3, "is_polar": false, "nearest_neighbours_Å": {"Mn–Ga": 2.34, "Ca–Ga": 3.4}, "neighbours": {"Ca": "12 Ga at 3.40 Å and 2 Ca at 3.71 Å", "Mn": "9 Ga (3 at 2.34 and 6 at 2.61 Å) [tricapped trigonal prism]", "Ga1": "2 Mn at 2.34 Å (180° apart) and 8 Ga at 2.83 Å", "Ga2": "2 Mn at 2.61 Å, 8 Ga (4 at 2.83, 2 at 2.85 and 2 at 3.19 Å) and 2 Ca at 3.40 Å"}, "shortest_distances_of_other_pairs_Å": {"Mn–Mn": 3.71}, "lowest_mixture_of_other_formulas": [{"formula": "CaGa4", "space_group": "I4/mmm", "share_of_atoms": 0.417, "formation_energy_eV_per_atom": -0.422, "structure_is_from": "the Materials Project"}, {"formula": "MnGa4", "space_group": "Im-3m", "share_of_atoms": 0.417, "formation_energy_eV_per_atom": -0.14, "structure_is_from": "the Materials Project"}, {"formula": "MnGa", "space_group": "P4/mmm", "share_of_atoms": 0.167, "formation_energy_eV_per_atom": -0.236, "structure_is_from": "the Materials Project"}], "energy_above_that_mixture_meV_per_atom": 109}, "structure": {"cell": {"a": 8.115, "c": 3.712}, "sites": [["Ca", "1a", 0, 0, 0], ["Mn", "2c", "1/3", "2/3", 0], ["Ga", "3f", 0.5, 0, 0], ["Ga", "6m", 0.2024, 0.4048, 0.5]], "relaxed_in": "r²SCAN", "before_relaxation": {"source": "a calculated one from the Alexandria database", "space_group": "P6/mmm", "cell": {"a": 8.31, "c": 3.423}, "sites": [["Ca", "1a", 0, 0, 0], ["Mn", "2c", "1/3", "2/3", 0], ["Ga", "3f", 0.5, 0, 0], ["Ga", "6m", 0.1973, 0.3946, 0.5]]}}, "notes_on_the_results": {"notes": ["The formation energy is relative to fcc Ca, antiferromagnetic δ-Mn (lower in r²SCAN than its usual form) and α-Ga."]}, "run_times": {"relaxation_and_ground_state": ["The learned potential PET-OMat, first guess at the structure, which DFT may not use (12 atoms): 10 s on 4 vCPUs (AMD EPYC).", "r²SCAN single point, 12 runs (12 atoms): from 9 s (275 k-points, light settings) to 24 s (300 k-points, spin-polarised, light settings) on 4 vCPUs (Intel Xeon), summing to 3.7 min.", "r²SCAN single point, 16 runs (spin-polarised): from 7 s (12 atoms, 432 k-points, light settings) to 47 s (48 atoms, 75 k-points, light settings) on 16 vCPUs, summing to 4.8 min.", "r²SCAN relaxation, 4 runs (spin-polarised): from 19 s (12 atoms, 275 k-points, 8 steps) to 2.2 min (12 atoms, 468 k-points, 5 steps) on 16 vCPUs, summing to 3.6 min.", "r²SCAN single point with band energies (12 atoms, 468 k-points, bands at 108 k-points, spin-polarised): 68 s on 16 vCPUs (Intel Xeon).", "Together these used 2.8 vCPU-hours."]}}